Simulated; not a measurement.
{"formula": "Mg2PtGa8", "space_group": "P4/mmm", "property": "plasma frequency and Fermi velocity", "method": {"name": "r²SCAN", "program": "The DFT code and BoltzTraP2 26.3.1", "known_error": "In our tests on 28 metals, its plasma frequencies missed the measured ones by 13% in the median and were mostly too high, most of all in the magnets Fe and FeSn, at 1.7 and 2.6 times the measured."}, "notes": ["BoltzTraP2 interpolated the bands from 1734 irreducible k-points. The sums over the Fermi surface are at 300 K, without spin–orbit coupling. The plasma frequency is Drude's, unscreened. All electrons are taken to have one mean free path λ, which isn't calculated. Correlations that make electrons heavier are left out."], "values": {"plasma_frequency_eV": 6.96, "rms_fermi_velocity_1e5_m_per_s": 9.86, "resistivity_times_mean_free_path_1e-16_ohm_m2": 10.6, "lowest_plasma_frequency_eV": 6.49, "highest_plasma_frequency_eV": 7.19, "resistivity_times_mean_free_path_along_best_axis_1e-16_ohm_m2": 10.2, "resistivity_times_mean_free_path_along_worst_axis_1e-16_ohm_m2": 11.3}, "structure": {"cell": {"a": 4.237, "c": 10.839}, "sites": [["Mg", "2g", 0, 0, 0.3182], ["Pt", "1a", 0, 0, 0], ["Ga", "2e", 0, 0.5, 0.5], ["Ga", "2h", 0.5, 0.5, 0.3049], ["Ga", "4i", 0, 0.5, 0.134]], "relaxed_in": "r²SCAN", "starting_structure": "a calculated one from the Alexandria database"}, "ground_state": {"method": "r²SCAN", "program": "dft", "energy_above_hull_meV_per_atom": 97, "magnetic_order": "none"}, "notes_on_the_results": {"notes": ["The plasma frequency is 7.19 eV in the ab plane and 6.49 along c, with a root mean square of 6.96. On their own k-mesh, these sums have 0.34 states per eV and atom at the Fermi level.", "The resistivity times λ is 10.2 × 10⁻¹⁶ Ω m² in the ab plane and 11.3 along c, with a harmonic mean of 10.6."]}, "run_times": {"this_property": ["r²SCAN single point with band energies (11 atoms, 256 k-points, bands at 50 k-points): 19 s on 4 vCPUs (AMD EPYC).", "r²SCAN single point with band energies, 8 runs (11 atoms, 256 k-points): from 7 s (bands at 270 k-points) to 41 s (bands at 1,734 k-points) on 16 vCPUs (AMD EPYC), summing to 2.2 min.", "BoltzTraP2, band interpolation and Boltzmann transport, 5 runs (11 atoms): from 11 s (7 bands, 50 irreducible k-points) to 30 s (8 bands, 1,734 irreducible k-points) on 4 vCPUs (AMD EPYC), summing to 82 s.", "Together these used 42 vCPU-minutes."]}}